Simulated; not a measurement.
{"formula": "ScP3O9", "space_group": "Cc", "property": "refractive index and optical absorption", "method": {"name": "r²SCAN by independent particles, moved to HSE06's gap, without excitons, local fields, phonons or spin–orbit coupling", "program": "dft", "known_error": "In our tests on 54 crystals with direct gaps over 1.2 eV, it missed the refractive index measured below the gap by 3% on average, while Abbe numbers were about a quarter too high, and absorption near the edge was often only half the measured."}, "notes": ["The onsets share the error of HSE06's gap. In our tests on 19 crystals other than halides to which it gave over 6 eV, HSE06 missed the measured gap, mostly an edge of absorption, by 0.65 eV on average, and was usually too narrow.", "The remaining notes are on the crystal's structure and ground state.", "The gap in r²SCAN is typically 20 to 30% too narrow, by our tests."], "structure": {"cell": {"a": 13.586, "b": 19.591, "c": 9.725, "beta": 127.08}, "sites": [["Sc", "4a", 0, 0.0776, 0], ["Sc", "4a", 0.0018, 0.4105, 0.0005], ["Sc", "4a", 0.4828, 0.2566, 0.9633], ["P", "4a", 0.1369, 0.1952, 0.3073], ["P", "4a", 0.1372, 0.1364, 0.8193], ["P", "4a", 0.1474, 0.4715, 0.8343], ["P", "4a", 0.2252, 0.3585, 0.7035], ["P", "4a", 0.2547, 0.3102, 0.2576], ["P", "4a", 0.2642, 0.0246, 0.776], ["P", "4a", 0.3432, 0.1371, 0.6508], ["P", "4a", 0.349, 0.1998, 0.1482], ["P", "4a", 0.3552, 0.469, 0.6674], ["O", "4a", 0.0312, 0.2185, 0.3036], ["O", "4a", 0.0449, 0.1048, 0.8358], ["O", "4a", 0.0551, 0.4612, 0.8678], ["O", "4a", 0.0905, 0.1692, 0.6523], ["O", "4a", 0.1068, 0.161, 0.1493], ["O", "4a", 0.1253, 0.4724, 0.2157], ["O", "4a", 0.1305, 0.3108, 0.57], ["O", "4a", 0.1342, 0.3329, 0.0977], ["O", "4a", 0.1459, 0.0072, 0.133], ["O", "4a", 0.1607, 0.4009, 0.7679], ["O", "4a", 0.2161, 0.1443, 0.4644], ["O", "4a", 0.2159, 0.1906, 0.9692], ["O", "4a", 0.2326, 0.2558, 0.3594], ["O", "4a", 0.2414, 0.0819, 0.8702], ["O", "4a", 0.2517, 0.4121, 0.6056], ["O", "4a", 0.281, 0.4775, 0.0143], ["O", "4a", 0.3237, 0.0637, 0.6995], ["O", "4a", 0.3301, 0.2707, 0.2066], ["O", "4a", 0.3407, 0.3626, 0.3836], ["O", "4a", 0.3435, 0.3301, 0.8555], ["O", "4a", 0.3534, 0.1892, 0.7702], ["O", "4a", 0.3619, 0.02, 0.4164], ["O", "4a", 0.3753, 0.1457, 0.2737], ["O", "4a", 0.3881, 0.4996, 0.3296], ["O", "4a", 0.4423, 0.2114, 0.1171], ["O", "4a", 0.4462, 0.1334, 0.6371], ["O", "4a", 0.4595, 0.4425, 0.6715]], "relaxed_in": "r²SCAN", "starting_structure": "a calculated one from the Materials Project"}, "values": {"refractive_index_at_long_wavelengths": 1.59, "electronic_permittivity": 2.52, "refractive_index_at_589_nm": 1.6, "refractive_index_at_589_nm_by_polarisation": {"along b": 1.59, "at 56° from c": 1.6, "at 19° from a": 1.61}, "birefringence_at_long_wavelengths": 0.016, "birefringence_at_589_nm": 0.017, "abbe_number": 70, "onset_of_direct_absorption_at_1_per_μm_eV": 7.44, "onset_above_band_gap_eV": 0.05, "onset_of_direct_absorption_at_10_per_μm_eV": 7.56, "direct_absorption_at_589_nm_per_μm": 0, "efficiency_of_an_ideal_solar_cell_0.5_μm_thick_by_direct_absorption_percent": 0.0}, "ground_state": {"method": "r²SCAN", "program": "dft", "energy_above_hull_meV_per_atom": 0, "magnetic_order": "none"}, "notes_on_the_results": {"notes": ["Every transition is moved up by 1.52 eV, which makes the least direct gap 7.39 eV, as in HSE06. That is also its band gap.", "The transition across r²SCAN's least direct gap, at Γ, is weak: its Kane energy 2|p|²/m is 0.03 eV, as a mean over polarisations. The first transition at that point whose mean Kane energy is 1 eV or more lies 0.41 eV higher.", "The polarisations' onsets lie close together: their spread, from where one reaches 1 per μm to where all do, is 0.04 eV.", "Up to 14 eV, the mean ε₂, smoothed, has peaks of 2.0 at 8.0 eV, 1.5 at 9.6 eV and 3.2 at 12.2 eV."]}, "run_times": {"this_property": ["HSE06 single point with band energies (78 atoms, 6 k-points, bands at 5 k-points): 3.7 min on 32 vCPUs (Intel Xeon).", "r²SCAN single point with independent-particle optics, 2 runs (78 atoms, 16 k-points): 66 s (1 k-point for the optics, 185 empty bands) and 35 min (269 empty bands) on 16 vCPUs (AMD EPYC).", "Together these used 12 vCPU-hours."]}}